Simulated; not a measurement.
{"formula": "HfZr3O8", "space_group": "P1", "property": "quasiparticle band gap", "method": {"name": "G₀W₀ from r²SCAN, without phonons or spin–orbit coupling, but for the values that name the coupling", "program": "dft", "known_error": "In our tests on 47 oxides of early transition metals, G₀W₀ from r²SCAN was nearly always too wide: by 0.3 eV on average against ten band gaps, and by 1.2 against 37 edges of absorption. With Ti, V or Cr that is probably partly because our basis is incomplete."}, "notes": ["For the gap with spin–orbit coupling, each band edge is moved as the coupling moves it in r²SCAN.", "Excitons absorb light below this gap: by some tens of meV in a covalent semiconductor, by up to several tenths of an eV in an oxide, and by 1 to 4 eV where molecular ions or separate groups, such as NO₂⁻ or VO₄³⁻, hold them.", "The DFT code gives the quasiparticle levels, and our own scripts extrapolate them in plane waves and k-points and interpolate them onto a denser mesh of k-points.", "Coordinates of k are in the reciprocal axes of the conventional cell."], "values": {"band_gap_eV": 5.89, "gap_type": "indirect", "valence_top_at": "Γ", "conduction_bottom_at": "near k = (−0.44, 0.39, 0.27)", "least_direct_gap_eV": 6.11, "least_direct_gap_at": "zone-boundary point k = (0.5, 0, 0)", "numerical_error_eV": 0.08, "quasiparticle_weight_at_valence_top": 0.77, "quasiparticle_weight_at_conduction_bottom": 0.81, "gap_between_the_same_states_in_r²SCAN_eV": 4.43, "gap_between_the_same_states_with_bare_exchange_eV": 15.1, "band_gap_with_spin_orbit_eV": 5.87, "least_direct_gap_with_spin_orbit_eV": 6.11}, "structure": {"cell": {"a": 5.062, "b": 5.088, "c": 5.276, "alpha": 89.92, "beta": 89.98, "gamma": 89.85}, "sites": [["Hf", "1a", 0, 0, 0], ["Zr", "1a", 0.0015, 0.4996, 0.5627], ["Zr", "1a", 0.534, 0.9992, 0.501], ["Zr", "1a", 0.5339, 0.4999, 0.0624], ["O", "1a", 0.1996, 0.8585, 0.6688], ["O", "1a", 0.2, 0.3551, 0.8999], ["O", "1a", 0.3337, 0.8597, 0.1672], ["O", "1a", 0.3392, 0.361, 0.4006], ["O", "1a", 0.732, 0.7508, 0.8025], ["O", "1a", 0.7329, 0.2495, 0.7626], ["O", "1a", 0.8059, 0.7519, 0.3005], ["O", "1a", 0.807, 0.2502, 0.261]], "relaxed_in": "r²SCAN", "starting_structure": "an ordered model of a disordered alloy, made by putting other elements into a structure from the Materials Project or the Crystallography Open Database and relaxing it with the learned potential PET-OMat"}, "ground_state": {"method": "r²SCAN", "program": "dft", "energy_above_hull_meV_per_atom": 18, "band_gap_eV": 4.43, "band_gap_with_spin_orbit_eV": 4.42, "magnetic_order": "none"}, "notes_on_the_results": {"notes": ["On 32 k-points, with the screening and the empty bands cut off at 100 eV, G₀W₀'s gap is an unconverged 5.55 eV. Extrapolating the mesh, from 16 and 32 points, changes that by 0.00 eV. Extrapolating the basis, by runs with harder PAW files and cutoffs of up to 260 eV on a coarser mesh, and by a remainder that is fitted to higher cutoffs in small cells, changes it by +0.34 eV. An edge lies between the mesh's points, where the correction is interpolated. The numerical error is about ±0.08 eV, mostly from the basis.", "Spin–orbit coupling changes r²SCAN's gap by under 0.02 eV."]}, "run_times": {"this_property": ["G₀W₀@r²SCAN quasiparticle energies with their ground state, 5 runs (12 atoms): from 12 s (4 k-points, 364 bands, 100 eV screening cutoff) to 78 s (4 k-points, 1,349 bands, 260 eV screening cutoff) on 4 vCPUs (Intel Xeon), summing to 3.2 min.", "G₀W₀@r²SCAN quasiparticle energies with their ground state (12 atoms, 32 k-points, 364 bands, 100 eV screening cutoff): 25 s on 16 vCPUs (AMD EPYC).", "r²SCAN single point with band energies, 2 runs (12 atoms, 72 k-points): 10 s (bands at 14 k-points) and 11 s (bands at 2 k-points) on 4 vCPUs.", "r²SCAN+SOC single point with band energies (12 atoms, 72 k-points, with a search for the band edges over many further k-points): 3 s on one H100 GPU.", "Together these used 21 vCPU-minutes and 3 s of an H100."]}}